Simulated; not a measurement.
{"formula": "Ba(O2)3", "space_group": "C2/c", "property": "surface energy and band edges", "of": {"face": "(3 1 0)", "termination": "O (out of 4 O), with 3 O (out of 4 O) at 0.27 Å and O at 0.66 Å beneath it as cut"}, "method": {"name": "r²SCAN on a slab", "program": "dft"}, "notes": ["The cut isn't flat, but goes round some atoms.", "The cut breaks 12.4 Ba–O (2.67 to 3.07 Å) and 4.9 O–O (1.26 to 1.33 Å) bonds per nm², for the two new faces together.", "The slab is bare and stoichiometric. A learned potential (PET-OMat) chose its cut and starting positions, from which r²SCAN relaxed it, with its middle held.", "The remaining notes are on the crystal's structure and ground state.", "Where the moments lie on non-metals, the gap in r²SCAN can be far narrower than a hybrid functional's.", "r²SCAN can choose the wrong magnetic order, or give one to a crystal that really has none."], "caution": "Some of these results are doubtful; see the notes after them.", "structure": {"cell": {"a": 9.587, "b": 5.94, "c": 8.001, "beta": 91.49}, "sites": [["Ba", "4e", 0, 0.2202, 0.25], ["O", "8f", 0.0429, 0.4344, 0.9582], ["O", "8f", 0.1601, 0.0601, 0.533], ["O", "8f", 0.2083, 0.1531, 0.6643]], "relaxed_in": "r²SCAN", "starting_structure": "a calculated one from the Materials Project", "slab": {"atoms": 98, "thickness_A": 19.7, "surface_cell": {"a": 8.0, "b": 10.12, "gamma": 89.3}}}, "values": {"surface_energy_J_per_m2": null, "ionisation_energy_eV": null, "electron_affinity_eV": null}, "ground_state": {"method": "r²SCAN", "program": "dft", "energy_above_hull_meV_per_atom": 76, "magnetic_order": "ferromagnetic"}, "notes_on_the_results": {"notes": ["More than 3.5 Å below the face, neighbouring atoms move 0.8 Å against each other as the slab relaxes, so it may no longer be a piece of this crystal. So its figures are unreliable, and none is given as a value.", "The remaining notes are on the crystal's structure and ground state.", "Another structure of this formula, one from the Materials Project in space group Pbca, lies 5 meV per atom below the crystal."], "on_the_method": {"known_error": "None applies, since it gives no value."}}, "run_times": {"this_property": ["The learned potential PET-OMat, first guess at the structure, which DFT may not use (14 atoms): 15 s on 4 vCPUs (Intel Xeon).", "The learned potential PET-OMat, screening and relaxations of candidate slabs, 4 runs: from 2.5 min (at most 96 atoms, 1 face) to 13 min (at most 96 atoms, 15 faces) on 16 vCPUs (Intel Xeon), summing to 24 min.", "r²SCAN relaxation in a fixed cell, 13 runs (spin-polarised, cell with vacuum): from 10 min (42 atoms, 12 k-points, 13 steps) to 2.7 h (98 atoms, 20 k-points, 16 steps) on 16 vCPUs, summing to 16 h.", "r²SCAN relaxation in a fixed cell, 4 runs (spin-polarised, cell with vacuum): from 3.4 h (112 atoms, 21 k-points, 37 steps) to 5.5 h (112 atoms, 21 k-points, 29 steps) on 32 vCPUs (AMD EPYC), summing to 18 h.", "r²SCAN single point, 11 runs (spin-polarised): from 18 s (14 atoms, 140 k-points) to 40 min (112 atoms, 10 k-points, cell with vacuum) on 16 vCPUs, summing to 2.1 h.", "r²SCAN single point, 9 runs (spin-polarised, cell with vacuum): from 13 min (70 atoms, 40 k-points) to 2.3 h (112 atoms, 40 k-points) on 32 vCPUs, summing to 8.9 h.", "r²SCAN relaxation in a fixed cell, unconverged, 4 runs (70 atoms, spin-polarised, cell with vacuum): from 89 min (9 k-points, 50 steps) to 3.7 h (20 k-points, 50 steps) on 16 vCPUs (AMD EPYC), summing to 11 h.", "r²SCAN relaxation in a fixed cell, with its SCF unconverged (70 atoms, 9 k-points, spin-polarised, cell with vacuum, 4 steps): 26 min on 16 vCPUs (Intel Xeon).", "r²SCAN single point with band energies, 2 runs (spin-polarised, cell with vacuum): 20 min (98 atoms, 42 k-points, bands at 17 k-points) and 80 min (112 atoms, 40 k-points, bands at 22 k-points) on 32 vCPUs (AMD EPYC).", "r²SCAN single point with band energies, 2 runs (14 atoms, bands at 1 k-point, spin-polarised): 11 s (36 k-points) and 17 s (75 k-points) on 4 vCPUs (AMD EPYC).", "HSE06 single point with band energies (14 atoms, 36 k-points, bands at 4 k-points, spin-polarised): 2.0 min on 16 vCPUs (AMD EPYC).", "HSE06 single point, unfinished (70 atoms, 8 k-points, spin-polarised, cell with vacuum): 5.1 h on 32 vCPUs (AMD EPYC).", "Together these used 1563 vCPU-hours.", "These runs were for 6 cuts of its faces together."]}}